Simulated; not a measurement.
{"formula": "SrAl2O4", "space_group": "P6_3", "property": "surface energy and band edges", "of": {"face": "(0 0 0 1)", "terminations": ["3 Al, with 3 O at 0.13 Å beneath it as cut", "Sr2O3, with Sr at 0.25 Å beneath it as cut"]}, "method": {"name": "r²SCAN on a slab", "program": "dft"}, "notes": ["The cut breaks 8.7 Sr–O (2.57 to 2.64 Å) and 4.4 Al–O (1.75 Å) bonds per nm², for the two new faces together.", "The slab's two sides differ, so its energy and stress are their means, and any pair of numbers is in the order of the terminations.", "The slab is bare and stoichiometric. A learned potential (PET-OMat) chose its cut.", "The remaining notes are on the crystal's structure and ground state.", "A real form can lie above another if it is made at high pressure or temperature. DFT can also misrank two forms, as r²SCAN puts rutile above anatase, and hcp Co above bcc.", "The gap in r²SCAN is typically 20 to 30% too narrow, by our tests."], "caution": "Some of these results are doubtful; see the notes after them.", "structure": {"cell": {"a": 8.905, "c": 8.401}, "sites": [["Sr", "2a", 0, 0, 0], ["Sr", "2b", "1/3", "2/3", 0.0163], ["Sr", "2b", "1/3", "2/3", 0.478], ["Al", "6c", 0.016, 0.3391, 0.3122], ["Al", "6c", 0.0201, 0.3364, 0.7045], ["O", "6c", 0.0935, 0.5514, 0.2397], ["O", "6c", 0.0948, 0.3677, 0.5079], ["O", "6c", 0.1113, 0.231, 0.2202], ["O", "6c", 0.2081, 0.418, 0.8214]], "relaxed_in": "r²SCAN", "starting_structure": "a calculated one from the Materials Project", "slab": {"atoms": 126, "thickness_A": 25.2, "surface_cell": {"a": 8.9, "b": 8.9, "gamma": 120.0}}}, "values": {"mean_surface_energy_J_per_m2": null, "ionisation_energy_eV": null, "electron_affinity_eV": null}, "ground_state": {"method": "r²SCAN", "program": "dft", "energy_above_hull_meV_per_atom": 7, "magnetic_order": "none"}, "notes_on_the_results": {"notes": ["As cut, the slab has an electric field inside, from a polar cut or from charge that passes between its sides, and it wasn't relaxed. Another termination of this face needn't have one. Such a field tilts a slab's levels, and makes its energy depend on its thickness. So its figures are unreliable, and none is given as a value.", "The remaining notes are on the crystal's structure and ground state.", "The crystal lies 7 meV per atom above another structure of this formula, a measured one (COD 2002284) in space group P2_1."], "on_the_method": {"known_error": "None applies, since it gives no value."}}, "run_times": {"this_property": ["The learned potential PET-OMat, first guess at the structure, which DFT may not use (42 atoms): 8 s on 4 vCPUs (Intel Xeon).", "The learned potential PET-OMat, screening and relaxations of candidate slabs, 5 runs: from 3.1 min (at most 128 atoms, 1 face) to 9.3 min (at most 200 atoms, 5 faces) on 16 vCPUs, summing to 29 min.", "r²SCAN single point, 14 runs: from 19 s (84 atoms, 4 k-points, cell with vacuum) to 7.6 min (126 atoms, 35 k-points, cell with vacuum) on 16 vCPUs (AMD EPYC), summing to 28 min.", "r²SCAN single point, 4 runs (42 atoms): from 18 s (3×3×3 k-mesh) to 57 s (30 k-points) on 4 vCPUs (AMD EPYC), summing to 2.3 min.", "r²SCAN relaxation in a fixed cell, 4 runs (4 k-points, cell with vacuum): from 40 s (84 atoms, 8 steps) to 3.6 min (210 atoms, 8 steps) on 16 vCPUs (AMD EPYC), summing to 6.7 min.", "r²SCAN single point with band energies, 2 runs (cell with vacuum): 2.4 min (126 atoms, 9 k-points, bands at 16 k-points) and 7.2 min (210 atoms, 6 k-points, bands at 17 k-points) on 16 vCPUs (AMD EPYC).", "r²SCAN single point with band energies (42 atoms, 3×3×3 k-mesh, bands at 1 k-point): 18 s on 4 vCPUs (AMD EPYC).", "HSE06 single point (42 atoms, 3×3×3 k-mesh): 42 s on 16 vCPUs (AMD EPYC).", "HSE06 single point (84 atoms, 4 k-points, cell with vacuum): 33 min on 16 vCPUs (AMD EPYC).", "Together these used 29 vCPU-hours.", "These runs were for 5 cuts of its faces together."]}}